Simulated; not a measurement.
{"formula": "TlSrTeBr", "space_group": "R3m", "property": "Bader charges", "method": {"name": "r²SCAN+rVV10, with Bader's analysis of the density", "program": "our DFT code", "known_error": "In our tests on over 100 crystals, our DFT code's and VASP's mean charges of an element differed by 0.01 e in the median, and by about 0.3 e at most, in perchlorates, where our DFT code's match a calculation with all the electrons."}, "notes": ["A Bader charge is not an oxidation state: in a salt it's usually smaller, and in an alloy it also counts how the atoms share the space.", "Our own script averages the atoms' charges, and gives any maximum of the density on a bond between two like atoms of a non-metal or metalloid to those atoms.", "The values leave out spin–orbit coupling.", "The remaining notes are on the crystal's structure and ground state.", "Without spin–orbit coupling, the gap in r²SCAN+rVV10 of a halide of Tl or Pb is typically about 10% too narrow.", "With spin–orbit coupling a gap in r²SCAN+rVV10 is usually too narrow, so it needn't be nearer the real one than the gap without."], "values": {"mean_charges_e": {"Tl": 0.48, "Sr": 1.52, "Te": -1.17, "Br": -0.82}, "mean_basin_volumes_Å3": {"Tl": 36.1, "Sr": 20.4, "Te": 48.4, "Br": 43.0}}, "structure": {"cell": {"a": 4.633, "c": 23.907}, "sites": [["Tl", "3a", 0, 0, 0], ["Sr", "3a", 0, 0, 0.4903], ["Te", "3a", 0, 0, 0.7454], ["Br", "3a", 0, 0, 0.2253]], "relaxed_in": "r²SCAN+rVV10", "starting_structure": "a calculated one from the Alexandria database"}, "ground_state": {"method": "r²SCAN+rVV10", "program": "our DFT code", "energy_above_hull_meV_per_atom": 47, "magnetic_order": "none"}, "run_times": {"this_property": ["Our DFT code, r²SCAN+rVV10 single point with Bader charges (4 atoms, 256 k-points): 22 s on 4 vCPUs (Intel Xeon)."]}}